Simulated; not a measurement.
{"formula": "Sr2YAlTe5", "space_group": "Cmc2_1", "property": "point defect", "of": {"defect": "Mg on Y's site"}, "method": {"name": "r²SCAN+rVV10 supercell at one k-point, searched from several starting structures in PBEsol, corrected for its size, and set against HSE06's band edges", "program": "VASP 6.6.1, with our DFT code for the band edges and the permittivity, and pydefect 0.10.1 for the correction", "known_error": "Twenty-four acceptors' levels were 0.26 eV from measured ones on average, and mostly too deep, and localised holes were up to 0.8 eV too deep; formation energies were 0.5 eV off for Schottky and Frenkel pairs, nearly all in halides, and a like calculation of neutral oxygen vacancies was 0.8 eV off."}, "notes": ["Charges from +1 to −1 were calculated, in a supercell of 54 atoms whose images lie 11.9 Å apart. There, at one mean-value k-point, away from Γ, VASP relaxed nine defect structures with PBEsol, and then, with r²SCAN+rVV10, the best at each charge that the defect held. A relaxation stops, often at its first step in the second functional, once it is predicted to gain under 4 meV more in the first or 8 meV in the second, and that gain is counted. One that runs out of steps may have up to 50 meV left. The size correction (after Kumagai and Oba) uses a static permittivity of 13.4 to 14.5 by axis.", "Only the nearest neighbours are listed, so longer bonds may be left out.", "The remaining notes are on the crystal's structure and ground state.", "The gap in r²SCAN+rVV10 is typically 20 to 30% too narrow, by our tests.", "With spin–orbit coupling a gap in r²SCAN+rVV10 is usually too narrow, so it needn't be nearer the real one than the gap without."], "caution": "Some of these results are doubtful; see the notes after them.", "structure": {"cell": {"a": 4.361, "b": 19.802, "c": 13.788}, "sites": [["Sr", "4a", 0, 0.1196, 0], ["Sr", "4a", 0, 0.1237, 0.3566], ["Y", "4a", 0, 0.2044, 0.6563], ["Al", "4a", 0, 0.4393, 0.255], ["Te", "4a", 0, 0.0429, 0.6451], ["Te", "4a", 0, 0.2945, 0.0046], ["Te", "4a", 0, 0.3124, 0.3172], ["Te", "4a", 0, 0.3554, 0.6767], ["Te", "4a", 0, 0.5014, 0.4177]], "relaxed_in": "r²SCAN+rVV10", "starting_structure": "a calculated one from the Alexandria database"}, "values": {"host_band_gap_eV": 1.76, "stable_charges": [0, -1], "further_charges_may_be_stable": true, "transition_levels": [{"charges": "0/-1", "above_valence_band_eV": 0.27, "below_conduction_band_eV": 1.49}], "formation_energy_with_fermi_level_at_valence_band_top_eV": {"+1": 1.01, "0": 0.95, "-1": 1.22}, "formation_energy_with_fermi_level_in_mid_gap_eV": 0.33, "growth_for_these_energies": {"favours_the_defect": "most", "chemical_potentials_from_elements_at_0_K_eV": {"Mg": -1.97, "Y": -4.09}, "in_equilibrium_with": ["the phases into which the crystal would decompose, in its place", "solid SrTe from the Materials Project", "solid SrY₂Te₄ (structure by analogy)", "solid MgTe from the Materials Project", "solid MgTe₂ from the Materials Project"]}, "unpaired_electrons": {"0": 1, "-1": 0}}, "ground_state": {"method": "r²SCAN+rVV10", "program": "our DFT code", "energy_above_hull_meV_per_atom": 9, "magnetic_order": "none"}, "notes_on_the_results": {"notes": ["Aligned by the mean electrostatic potential, HSE06's valence-band top lies 0.25 eV below r²SCAN+rVV10's, and its conduction-band bottom 0.10 eV above r²SCAN+rVV10's, whose gap is 1.41 eV with the supercell's settings. These values leave out spin–orbit coupling, which narrows the ground state's gap by 0.24 eV. Unless it is said below, a deep level stays put while those edges move, so its depth changes by that edge's shift.", "At the level (0/−1) the hole is localised on and around one Te (one with 1 Mg and 4 Sr neighbours). Its energy is taken from the orbital that it empties, in the distorted cell with that orbital filled, since r²SCAN would spread it out, and moves with the valence-band top from r²SCAN to HSE06. In our tests holes that spread this far over their neighbours came out 0.2 to 0.3 eV too deep in a cell of the usual size. So this acceptor may really be shallow. It isn't known whether the defect can turn positive, since no starting structure put a second hole into the first one's distortion.", "At a charge of −1, it has 6 Te at 2.87 to 3.16 Å, where Y had 6 Te at 3.00 to 3.20 Å. At a charge of 0 the defect has the localised hole. 41% of its orbital is on one Te, with 32% in all on two more Te, up to 4.3 Å away. The first Te's bond to Mg, of 2.87 Å, lengthens by 0.04 Å, and its 4 bonds to Sr, of 3.29 to 3.31 Å, lengthen by 0.12 Å.", "At a charge of +1 it or the atoms near it can rearrange, but the best such structure that was found misses being stable by 0.06 eV where it comes nearest: it has 6 Te at 2.84 to 3.33 Å and 1 Al at 3.37 Å, where Y had 6 Te at 3.00 to 3.20 Å, and lies 0.6 Å off the site, and 2 Te atoms have moved 0.7 to 0.8 Å towards the defect's site, and two Te have formed a bond of 2.86 Å.", "These energies put the crystal 9 meV per atom above its competing phases of other formulas, which is within the functional's error, so it is taken as level with them, which narrows the chemical potentials' range or fixes them.", "The following capture's numbers are only for information, and aren't settled, since the carrier is loosely trapped, and in GaN such a one's emission came out 0.8 eV too low. At a charge of 0 the defect can capture an electron from the conduction-band bottom, which frees 1.49 eV. The atoms then move, by 3.6 amu^½ Å in mass-weighted distance, and give 0.36 eV to phonons, so the emission peaks at 1.13 eV. Of that relaxation, 0.14 eV is the correction for the cell's size, mostly for the ions' polarisation beyond it. The motion and its forces are only those within the cell. By the forces that set off that motion, the phonons' mean energy is 16 meV, and so the Huang–Rhys factor is 23. That makes the band 0.18 eV wide at half its height in the cold, and 0.33 eV at 300 K. The two states' parabolas cross 0.88 eV up, which is the classical barrier to capture without light. Any error in HSE06's gap passes into these energies.", "With the Fermi level less than 0.55 eV below the conduction-band bottom its energy is below zero, so it would form until it had pushed the Fermi level back."]}, "run_times": {"this_property": ["Our DFT code, r²SCAN single point, 2 runs (18 atoms): 27 s (20 k-points) and 69 s (80 k-points) on 4 vCPUs (AMD EPYC).", "Our DFT code, r²SCAN single point with band energies (18 atoms, 20 k-points, bands at 54 k-points): 29 s on 16 vCPUs (AMD EPYC).", "Our DFT code, r²SCAN single point with band energies, 3 runs (18 atoms): from 31 s (20 k-points, bands at 10 k-points) to 64 s (60 k-points, bands at 4 k-points) on 4 vCPUs, summing to 2.1 min.", "Our DFT code, HSE06 single point (18 atoms, 24 k-points): 4.6 min on 32 vCPUs (Intel Xeon).", "Our DFT code, r²SCAN DFPT Γ-point phonons, permittivity and Born charges with their ground state (18 atoms, 24 k-points, 162-point k-mesh for the density and further k-points of its own for the field's response): 4.7 min on 16 vCPUs (Intel Xeon).", "pydefect, finite-size charge corrections, 15 runs: 2 to 3 s each on 4 vCPUs (AMD EPYC), summing to 34 s.", "Its runs, timed or not, include those on the perfect crystal, and any on an element, but not those behind its hull of competing phases."]}}